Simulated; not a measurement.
{"formula": "KLiPuCl6", "space_group": "P-31c", "property": "relaxed structure and formation energy", "method": {"name": "r²SCAN+rVV10", "program": "dft", "known_error": "On compounds of Pa to Cm in our tests, with or without rVV10, it missed over 50 measured formation enthalpies by 0.07 to 0.08 eV per atom and 147 volumes by 2.2% on average."}, "notes": ["A learned potential took the relaxation's first steps, and DFT finished it. No distortion of lower symmetry was looked for, except any that an order of spins or orbitals brings, so the crystal may be unstable against one.", "The values with spin–orbit coupling rest on a further run, with no atom moved and the spins started along c. All the others leave it out. With Pa to Cm we haven't tested the coupling's effect on the formation energy against measurement, and it can differ much between functionals and between programs.", "The hull is built from a list of measured and predicted phases of these elements, in the same method. Most of those were relaxed by a learned potential and then loosely by DFT, which in a few left the potential's cell as it was.", "In our tests the cohesive energies of Th to Cm missed by up to 1 eV per atom.", "The density takes Pu's mass number as 244.", "The formation energy is relative to bcc K, bcc Li, distorted δ-Pu (not its usual form, antiferromagnetic in r²SCAN+rVV10, unlike the real metal) and Cl₂ molecules.", "Our list of phases has no other structure of this formula, so none was compared.", "A partly filled 5f shell has several states in r²SCAN, and a calculation can end in one that is up to 0.1 eV per atom above the lowest, with another gap and another ranking of the magnetic orders.", "The moments on plutonium are the spins alone, without the orbital moment, which opposes the spin and is usually as large or larger. The real moments on plutonium, and their order, may be quite different, or they may vanish.", "Plutonium has no stable isotope, so this crystal is radioactive.", "Its gap is called direct or indirect in the zone of the magnetic cell, which is twice as large as the crystal's primitive cell and folds its bands. r²SCAN puts the filled 5f levels of plutonium too high and the empty ones too low, so the real gap may be much wider than r²SCAN's, as it was by 1.5 to 2 eV in our tests of three dioxides.", "r²SCAN+rVV10 can choose the wrong magnetic order, or give one to a crystal that really has none."], "caution": "Some of these results are doubtful; see the notes after them.", "values": {"formation_energy_eV_per_atom": -2.188, "energy_above_hull_meV_per_atom": 14, "cohesive_energy_eV_per_atom": 3.76, "band_gap_eV": 1.32, "gap_is_direct": false, "least_direct_gap_eV": 1.33, "density_g_per_cm3": 3.25, "volume_Å3_per_atom": 28.57, "magnetic_order": "antiferromagnetic", "kind_of_order_is_decided_in_this_method": false, "net_moment_μB_per_formula_unit": 0.0, "formation_energy_with_spin_orbit_eV_per_atom": -2.199, "band_gap_with_spin_orbit_eV": 1.36, "dimensions_of_bonding": 3, "is_polar": false, "nearest_neighbours_Å": {"Li–Cl": 2.56, "Pu–Cl": 2.6, "K–Cl": 3.08}, "neighbours": {"K": "6 Cl at 3.08 Å [KCl₆ octahedron]", "Li": "6 Cl at 2.56 Å [LiCl₆ octahedron, angles 84 to 96°]", "Pu": "6 Cl at 2.60 Å [PuCl₆ octahedron, angles 82 to 96°]", "Cl": "1 Li at 2.56 Å, 1 Pu at 2.60 Å and 1 K at 3.08 Å"}, "shortest_distances_of_other_pairs_Å": {"Li–Pu": 3.87}, "lowest_mixture_of_other_formulas": [{"formula": "K2PuCl6", "space_group": "P2_1/c", "share_of_atoms": 0.5, "formation_energy_eV_per_atom": -2.264, "structure_is_from": "Alexandria"}, {"formula": "PuCl4", "space_group": "C2/c", "share_of_atoms": 0.278, "formation_energy_eV_per_atom": -2.151, "structure_is_by_analogy": true}, {"formula": "LiCl", "space_group": "Fm-3m", "share_of_atoms": 0.222, "formation_energy_eV_per_atom": -2.126, "structure_is_from": "the Materials Project"}], "energy_above_that_mixture_meV_per_atom": 14}, "structure": {"cell": {"a": 6.702, "c": 13.218}, "sites": [["K", "2b", 0, 0, 0], ["Li", "2c", "1/3", "2/3", 0.25], ["Pu", "2d", "2/3", "1/3", 0.25], ["Cl", "12i", -0.0048, 0.3653, 0.6393]], "relaxed_in": "r²SCAN+rVV10", "before_relaxation": {"source": "a calculated one from the Alexandria database", "space_group": "P-31c", "cell": {"a": 6.776, "c": 14.01}, "sites": [["K", "2b", 0, 0, 0], ["Li", "2c", "1/3", "2/3", 0.25], ["Pu", "2d", "2/3", "1/3", 0.25], ["Cl", "12i", 0.0019, 0.367, 0.6444]]}}, "notes_on_the_results": {"notes": ["Through its 6 Cl, Li shares edges with 3 Pu. Through its 6 Cl, Pu shares edges with 3 Li. That count leaves out K.", "The relaxed crystal is itself among the listed phases, one from Alexandria.", "In its magnetic order, a distortion strains the crystal by up to 1.0% and shifts atoms by up to 0.05 Å, which is averaged out in the structure that is given.", "Its orders lie further apart than couplings of spins could put them, mostly by their fillings of the 5f orbitals, so the order is in doubt."]}, "run_times": {"relaxation_and_ground_state": ["The learned potential PET-OMat, first guess at the structure, which DFT may not use (18 atoms): 8 s on 4 vCPUs (AMD EPYC).", "r²SCAN+rVV10 single point, 3 runs (18 atoms, 32 k-points, spin-polarised): from 76 s (light settings) to 2.7 min on 4 vCPUs (Intel Xeon), summing to 5.6 min.", "r²SCAN+rVV10 single point, 7 runs (spin-polarised): from 38 s to 3.0 min (both of those: 36 atoms, 16 k-points, light settings) on 16 vCPUs (Intel Xeon), summing to 12 min.", "r²SCAN+rVV10 relaxation, 2 runs (spin-polarised): 2.1 min (18 atoms, 48 k-points, 8 steps) and 5.9 min (36 atoms, 8 k-points, 7 steps) on 16 vCPUs.", "r²SCAN+rVV10 single point with band energies, 3 runs (36 atoms, spin-polarised): from 68 s (12 k-points, bands at 10 k-points) to 4.4 min (54 k-points, bands at 46 k-points) on 16 vCPUs, summing to 9.5 min.", "r²SCAN+rVV10+SOC single point with band energies (36 atoms, 12 k-points, bands at 10 k-points): 14 min on 16 vCPUs (Intel Xeon).", "Together these used 12 vCPU-hours."]}}